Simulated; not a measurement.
{"formula": "YAu2Al4Si", "space_group": "P4/nmm", "property": "Mössbauer parameters", "of": {"nucleus": "197Au"}, "method": {"name": "r²SCAN", "program": "dft", "known_error": "Those of linear gold(I) were 11 to 38% too small, and those of square-planar gold(III) up to 1.9 mm/s off, most of all where the measured one is near zero."}, "notes": ["Spin–orbit coupling is left out, which can move the gradients at and beside Au. In our tests it moved some heavy elements' by next to nothing, and Bi's in Bi₂Se₃ by over half.", "The line was fitted to shifts from −1.47 to +2.45 mm/s, so one outside that range may be further off."], "values": {"sites": {"Au1": {"isomer_shift_mm_per_s": null, "quadrupole_splitting_mm_per_s": 0.65, "Vzz_1e21_V_per_m2": 6.11, "asymmetry": 0, "Vzz_axis": "along c"}, "Au2": {"isomer_shift_mm_per_s": null, "quadrupole_splitting_mm_per_s": -0.06, "Vzz_1e21_V_per_m2": -0.58, "asymmetry": 0, "Vzz_axis": "along c (towards a neighbouring Si)"}}}, "structure": {"origin_choice": 2, "cell": {"a": 5.932, "c": 8.375}, "sites": [["Y", "2a", 0.75, 0.25, 0], ["Au", "2b", 0.75, 0.25, 0.5], ["Au", "2c", 0.25, 0.25, 0.1463], ["Al", "8j", 0.0009, 0.0009, 0.6805], ["Si", "2c", 0.25, 0.25, 0.8572]], "relaxed_in": "r²SCAN", "starting_structure": "a guess, made by putting other elements into another crystal's structure, and relaxing or resizing it with learned potentials"}, "ground_state": {"method": "r²SCAN", "program": "dft", "energy_above_hull_meV_per_atom": 0, "magnetic_order": "none"}, "notes_on_the_results": {"notes": ["The parameters are for atoms at rest. Velocities are for the γ ray of 77.3 keV. The splitting has the sign of eQVzz, for the ground level's tabulated quadrupole moment Q of +547 mb (Stone, IAEA, INDC(NDS)-0833, 2021). A site's number counts its element's sites in the structure's order.", "At Au1 the isomer shift comes out as +5.57 mm/s.", "At Au2 the isomer shift comes out as +4.92 mm/s.", "By Löwdin's projections in the DFT code, Au1's d orbitals hold 9.49 electrons, and dxy + dx²−y² − (dxz + dyz)/2 − dz² is 0.00, with z along the axis of Vzz; Au2's d orbitals hold 9.51 electrons, and dxy + dx²−y² − (dxz + dyz)/2 − dz² is +0.02, with z along the axis of Vzz. These counts move charge from anions to cations, so they compare only between sites with like neighbours, and to about 0.03 electron. A positive imbalance makes Vzz more positive, but uneven p orbitals, which aren't counted, often outweigh it.", "The isomer shift is against a source in Pt, from the density at the nucleus by a straight line that is fitted to the measured shifts of 12 sites. It misses those by nearly a fifth of their range, so the shift isn't given as a value."]}, "run_times": {"this_property": ["r²SCAN single point with electric field gradients (16 atoms, 640 k-points): 26 s on 4 vCPUs (Intel Xeon).", "r²SCAN single point with electric field gradients on a coarser k-mesh as a check (16 atoms, 294 k-points): 40 s on 4 vCPUs (Intel Xeon).", "r²SCAN single point (16 atoms, 294 k-points): 29 s on 4 vCPUs (AMD EPYC).", "Together these used 6.3 vCPU-minutes."]}}